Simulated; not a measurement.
{"formula": "K3B6O10Br", "space_group": "R3m", "property": "point defect", "of": {"defect": "Se on Br's site"}, "method": {"name": "HSE06 supercell at one k-point, with the atoms held where r²SCAN left them after a search in PBEsol, and corrected for its size", "program": "VASP 6.6.1, with our DFT code for the band gap and the permittivities, and pydefect 0.10.1 for the correction"}, "notes": ["Charges from +1 to −1 were calculated, in a supercell of 80 atoms whose images lie 10.1 Å apart. There, at one mean-value k-point, away from Γ, VASP relaxed ten defect structures with PBEsol, and then, with r²SCAN, the best at each charge that the defect held. A relaxation stops, often at its first step in the second functional, once it is predicted to gain under 4 meV more in the first or 8 meV in the second, and that gain is counted. One that runs out of steps may have up to 50 meV left. The size correction (after Kumagai and Oba) uses a static permittivity of 4.9 to 5.1 by axis.", "Each charge's spin was chosen at a k-point that splits degenerate levels, and in PBEsol unless another came close there, so a higher one may be the true one. Only the nearest neighbours are listed, so longer bonds may be left out.", "The remaining notes are on the crystal's structure and ground state.", "The gap in r²SCAN is typically 20 to 30% too narrow, by our tests."], "caution": "Some of these results are doubtful; see the notes after them.", "structure": {"cell": {"a": 10.114, "c": 8.859}, "sites": [["K", "9b", 0.1527, 0.8473, 0], ["B", "9b", 0.1501, 0.8499, 0.5538], ["B", "9b", 0.2461, 0.7539, 0.3359], ["O", "3a", 0, 0, 0.6624], ["O", "9b", 0.2222, 0.7778, 0.4928], ["O", "18c", 0.1002, 0.4328, 0.2572], ["Br", "3a", 0, 0, 0.2205]], "relaxed_in": "r²SCAN", "starting_structure": "a measured one from the Crystallography Open Database"}, "values": {"host_band_gap_eV": 6.65, "stable_charges": [1, 0, -1], "transition_levels": [{"charges": "+1/0", "above_valence_band_eV": 0.76, "below_conduction_band_eV": 5.89}, {"charges": "0/-1", "above_valence_band_eV": 3.41, "below_conduction_band_eV": 3.24}]}, "ground_state": {"method": "r²SCAN", "program": "our DFT code", "energy_above_hull_meV_per_atom": 0, "magnetic_order": "none"}, "notes_on_the_results": {"notes": ["VASP then ran HSE06 on three of the defect's structures and on the perfect cell, with the atoms held. Those are the states that were stable in r²SCAN or might become so, and the hybrid hasn't tested any other charge. The valence-band top is the perfect cell's highest level, moved by r²SCAN's step from its k-point to the true top, and the gap of 6.7 eV is HSE06's by our DFT code.", "As the Fermi level rises through the gap, the defect's charge goes from +1 to 0, then −1. (+1/0) lies 0.76 eV above the valence-band top and 5.89 eV below the conduction-band bottom. (0/−1) lies 3.41 eV above the valence-band top and 3.24 eV below the conduction-band bottom.", "Counting from the valence-band top, the study from r²SCAN's energies, in the same gap, has (+1/0) at 0.75 eV; (0/−1) at 3.35 eV.", "At a charge of −1, it has 6 K at 3.17 to 3.20 Å, 10 O at 3.83 to 4.12 Å and 3 B at 3.87 Å, where Br had 6 K at 3.32 Å, 10 O at 3.91 to 4.00 Å and 3 B at 3.95 Å. At a charge of 0, with one unpaired electron and 94% of the atoms' spin on one Se, it has 6 K at 3.32 to 3.35 Å, 10 O at 3.94 to 3.99 Å and 3 B at 3.99 Å, where Br had 6 K at 3.32 Å, 10 O at 3.91 to 4.00 Å and 3 B at 3.95 Å. At a charge of +1, with two unpaired electrons and 93% of the atoms' spin on one Se, it has 6 K at 3.40 to 3.75 Å, 13 O at 3.55 to 4.10 Å and 6 B at 3.58 to 3.99 Å, where Br had 6 K at 3.32 Å, 10 O at 3.91 to 4.00 Å and 3 B at 3.95 Å (of which 3 O are now 4.21 to 4.33 Å away), and lies 0.4 Å off the site.", "In the study in r²SCAN, the last hole at a charge of +1 is bound hardly more deeply, if at all, than one that traps itself in the perfect crystal, which gains 0.72 eV with its self-interaction avoided. So it may belong or pass to the host, and that charge may not be stable. HSE06 often makes so wide a gap too narrow, by a few tenths of an eV or, in the widest, by over 2 eV, so levels may lie further from one edge or both than is given, and one just inside the true gap may be missed."], "on_the_method": {"known_error": "Only two deep acceptors' levels were checked, which were 0.06 and 0.13 eV deeper than measured."}}, "run_times": {"this_property": ["Our DFT code, r²SCAN single point (20 atoms, 54 k-points): 11 s on 4 vCPUs (AMD EPYC).", "Our DFT code, HSE06 single point (20 atoms, 3×3×3 k-mesh): 18 s on 16 vCPUs (Intel Xeon).", "Our DFT code, r²SCAN single point with band energies (20 atoms, 100 k-points, bands at 4 k-points): 15 s on 4 vCPUs (Intel Xeon).", "Our DFT code, r²SCAN DFPT Γ-point phonons, permittivity and Born charges with their ground state (20 atoms, 54 k-points, further k-points of its own for the field's response): 35 s on 16 vCPUs (AMD EPYC).", "pydefect, finite-size charge corrections, 11 runs: 2 to 3 s each on 4 vCPUs, summing to 25 s.", "Its runs, timed or not, include those on the perfect crystal, and the semilocal search for the defect's structures."]}}